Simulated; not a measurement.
{"formula": "RbCaF3", "space_group": "Pm-3m", "property": "the elastic constants, and the bulk, shear and Young's moduli", "method": {"name": "small strains, starting from the crystal as relaxed in r²SCAN+rVV10", "program": "our DFT code", "run_in": "r²SCAN+rVV10", "as_run": ["Our DFT code strained the relaxed crystal, in r²SCAN+rVV10."], "in_general": "The cell is strained slightly along each independent direction, its atoms are relaxed, and the elastic constants are read from the stresses, in the ground state's own method and magnetic order. The moduli are Hill's means for a dense polycrystal at 0 K. They say how a perfect crystal gives at first, and nothing of when it yields or breaks. Our DFT code, VASP or ABINIT gives the forces and stresses, and our own scripts fit the constants to them. Outside our DFT code they also relax the atoms, and they correct VASP's stress for its cutoff."}, "notes": ["Our DFT code strained the relaxed crystal, in r²SCAN+rVV10."], "values": {"bulk_modulus_in_GPa": 58, "shear_modulus_in_GPa": 31, "Young's_modulus_in_GPa": 78}, "structure": {"cell": {"a": 4.426}, "sites": [["Rb", "1a", 0, 0, 0], ["Ca", "1b", 0.5, 0.5, 0.5], ["F", "3c", 0, 0.5, 0.5]], "relaxed_in": "r²SCAN+rVV10", "starting_structure": "a measured one from the Crystallography Open Database"}, "notes_on_the_results": {"notes": ["Elastic constants in GPa (atoms relaxed under strains of about 1%): C₁₁ = 129, C₁₂ = 22.3, C₄₄ = 21.0.", "A polycrystal, by Hill's mean: bulk modulus 57.7 GPa, shear modulus 30.8 GPa, Young's modulus 78.4 GPa, Poisson's ratio 0.27."]}, "run_times": {"this_calculation": ["Our DFT code, r²SCAN+rVV10 relaxation in a fixed cell for the elastic constants, 2 runs (5 atoms, 256 k-points, 1 step): 7 s each on 4 vCPUs (Intel Xeon)."]}}